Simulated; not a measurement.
{"series": "Ir(CH2CHCH2)(CO)3* → Ir(CH2CHCH2)(CO)2* + CO*, on the clean faces of conductors", "what_changes": "the face", "about": "These values are gathered from the members' own records, and the series may have further members that aren't given here. A pair of members is compared in the methods that have both. The methods disagree on it if two put it in opposite orders, each by more than any stated margin, and it's otherwise too close to tell if one is within that margin. Signs are counted likewise. A percentage is null where the mean size is within the margin. Agreement between methods doesn't show that they're right.", "quantities": [{"quantity": "the reaction's energy, in eV", "methods_and_checks": ["Plane-wave PAW DFT. rev-vdW-DF2 made the structures and vibrations, from starts that learned potentials proposed, and r²SCAN+rVV10, optB88-vdW and RPBE are single points on those structures. optB88-vdW is close kin to rev-vdW-DF2, so their agreement shows little, and RPBE has no dispersion, so it binds large fragments too weakly. A star marks what is adsorbed. Each fragment is alone in its cell on a clean face, where a film that grows is crowded and rough. Energies are electronic, with no zero-point energy unless they say so. Against 9 binding energies of H, O and small molecules on Ru, Rh and Ir, derived from measurements, the mean absolute error was 0.33 eV (29% of the mean size) in rev-vdW-DF2, 0.49 (43%) in r²SCAN+rVV10, 0.33 (29%) in optB88-vdW and 0.29 (25%) in RPBE. In rev-vdW-DF2, all of them were too strong. RPBE's error is mostly that of NH₃ and two alkanes, which it binds too weakly or not at all. In rev-vdW-DF2, 7 differences between them of over 0.2 eV (0.61 on average) were 25% off, and 100% had the right sign. So rev-vdW-DF2 missed our pass mark (0.2 eV and 25%, with differences under 50% off and 85% right in sign). Trends between faces are barely tested. No measured case had a halogen, a precursor or a large ligand, or was on Mo or a compound. In all 26 whole reactions that were checked against tabulated enthalpies (of metal halides, carbonyls and RuO₄), all four methods put the way from the gaseous precursor to the film too far uphill, by a mean 1.6 to 1.9 eV a molecule (47% to 57% of the mean size). Their spread doesn't show this error, and how it's shared among the steps is unknown."], "members": [{"member": "Ir(100)", "rev-vdW-DF2": -0.4, "r²SCAN+rVV10": -0.45, "optB88-vdW": -0.43, "RPBE": -0.59}, {"member": "Ir(111)", "note": "Ir(CH2CHCH2)(CO)3* has a ligand that touches its Ir only by another atom than the usual C, which is 2.81 Å away. Ir(CH2CHCH2)(CO)3* is 0.35 eV higher in rev-vdW-DF2 in the lowest pose found with no bond past the usual limit.", "rev-vdW-DF2": -0.74, "r²SCAN+rVV10": -0.82, "optB88-vdW": -0.81, "RPBE": -1.06}, {"member": "Ir(211)", "rev-vdW-DF2": -1.85, "r²SCAN+rVV10": -1.95, "optB88-vdW": -1.85, "RPBE": -2.27}, {"member": "IrAl(110)", "rev-vdW-DF2": -0.88, "r²SCAN+rVV10": -1.01, "optB88-vdW": -0.86, "RPBE": -1.22}, {"member": "IrSi(011)", "rev-vdW-DF2": -0.65, "r²SCAN+rVV10": -0.59, "optB88-vdW": -0.65, "RPBE": -0.72}], "agreement": {"margin": 0.05, "all methods but RPBE": {"on_each_member's_sign": {"agree": 5, "disagree": 0}, "on_each_pair's_order": {"agree": 9, "disagree": 0, "too_close_to_tell": 1}}, "all methods": {"on_each_member's_sign": {"agree": 5, "disagree": 0}, "on_each_pair's_order": {"agree": 9, "disagree": 0, "too_close_to_tell": 1}}, "r²SCAN+rVV10 against rev-vdW-DF2": {"on_each_member's_sign": {"agree": 5, "disagree": 0}, "on_each_pair's_order": {"agree": 10, "disagree": 0}, "mean_difference": -0.06, "mean_absolute_difference_as_percent_of_the_mean_size": 9.3, "mean_absolute_difference_in_changes_between_members_as_percent_of_their_mean_size": 13.7}, "optB88-vdW against rev-vdW-DF2": {"on_each_member's_sign": {"agree": 5, "disagree": 0}, "on_each_pair's_order": {"agree": 9, "disagree": 0, "too_close_to_tell": 1}, "mean_difference": -0.016, "mean_absolute_difference_as_percent_of_the_mean_size": 2.7, "mean_absolute_difference_in_changes_between_members_as_percent_of_their_mean_size": 6.7}, "RPBE against rev-vdW-DF2": {"on_each_member's_sign": {"agree": 5, "disagree": 0}, "on_each_pair's_order": {"agree": 10, "disagree": 0}, "mean_difference": -0.268, "mean_absolute_difference_as_percent_of_the_mean_size": 29.6, "mean_absolute_difference_in_changes_between_members_as_percent_of_their_mean_size": 27.2}}}, {"quantity": "the barrier, as the rise from the reactants to the highest of them, the top and the products, in eV", "methods_and_checks": ["Plane-wave PAW DFT. rev-vdW-DF2 made the structures and vibrations, from starts that learned potentials proposed, and r²SCAN+rVV10, optB88-vdW and RPBE are single points on those structures. optB88-vdW is close kin to rev-vdW-DF2, so their agreement shows little, and RPBE has no dispersion, so it binds large fragments too weakly. A star marks what is adsorbed. Each fragment is alone in its cell on a clean face, where a film that grows is crowded and rough. Energies are electronic, with no zero-point energy unless they say so. Against 15 barriers of small molecules on Ru, Rh, Ir and NiAl, derived from measurements (three are those of functionals that match molecular beams, one of them RPBE), the mean absolute error was 0.41 eV (46% of the mean size) in rev-vdW-DF2, 0.50 (55%) in r²SCAN+rVV10, 0.35 (39%) in optB88-vdW and 0.16 (18%) in RPBE. On average rev-vdW-DF2 put the 7 from the gas 0.56 eV (77%) too low, the 5 splittings on the surface 0.29 eV (31%) too low and the 3 recombinations 0.28 eV (22%) too high. In rev-vdW-DF2, 29 differences between them of over 0.2 eV (0.87 on average) were 58% off, and 86% had the right sign. So rev-vdW-DF2 missed our pass mark (0.2 eV and 25%, with differences under 50% off and 85% right in sign). RPBE met it. Trends between faces are barely tested. No measured case had a halogen, a precursor or a large ligand, or was on Mo or a silicide. In all 26 whole reactions that were checked against tabulated enthalpies (of metal halides, carbonyls and RuO₄), all four methods put the way from the gaseous precursor to the film too far uphill, by a mean 1.6 to 1.9 eV a molecule (47% to 57% of the mean size). Their spread doesn't show this error, and how it's shared among the steps is unknown."]}]}